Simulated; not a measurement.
{"formula": "MnSn2", "space_group": "I4/mcm", "property": "relaxed structure and ground state", "method": {"name": "PBE+D3", "program": "dft", "in_general": "The crystal is relaxed with density functional theory in a plane-wave PAW code, using PBE+D3, with spin. That is PBE, a GGA functional, with the D3(BJ) correction for dispersion forces. DFT starts from a learned potential's guess (PET-MAD or PET-OMat) where that lies near the starting structure, and from the starting structure too where the guess goes far. A few collinear magnetic orders are tried wherever a moment survives, and the relaxation keeps the starting symmetry unless such an order lowers it. All this is at 0 K, for perfectly ordered crystals, without zero-point energy, spin–orbit coupling or a Hubbard U."}, "caution": "Some of these results are doubtful; see the notes after them.", "structure": {"cell": {"a": 6.546, "c": 5.346}, "sites": [["Mn", "4a", 0, 0, 0.25], ["Sn", "8h", 0.1636, 0.6636, 0]], "relaxed_in": "PBE+D3", "starting_structure": "a measured one from the Crystallography Open Database", "before_relaxation": {"space_group": "I4/mcm", "cell": {"a": 6.644, "c": 5.421}, "sites": [["Mn", "4a", 0, 0, 0.25], ["Sn", "8h", 0.1614, 0.6614, 0]]}}, "values": {"volume_Å3_per_atom": 19.09, "density_g_per_cm3": 8.48, "formation_energy_eV_per_atom": -0.052, "band_gap_eV": 0.0, "magnetic_order": "antiferromagnetic", "net_spin_moment_μB_per_formula_unit": 0.0, "largest_atomic_spin_moment_μB": 2.36}, "measured": ["Measured at 157 K: a = 6.644 Å and c = 5.421 Å (Dong and DiSalvo, Acta Crystallographica E, 2005; COD 2207460). The relaxed volume is 4.3% smaller. In the measured cell, the relaxed fractional coordinates put every atom within 0.03 Å of its measured place."], "notes_on_the_results": {"notes": ["Relaxed MnSn₂: space group I4/mcm, 6 atoms in the primitive cell, 19.09 Å³ per atom, 8.48 g/cm³", "Neighbours: Mn has 2 Mn at 2.67 Å and 8 Sn at 2.79 Å. Sn has 4 Mn at 2.79 Å and 11 Sn at 3.03 to 3.46 Å.", "Formation energy: −0.052 eV per atom, from antiferromagnetic γ-Mn (space group I4/mmm, not its usual form) and white Sn (space group I4_1/amd; PBE+D3 puts this form 49 meV per atom lower than grey Sn).", "Magnetism: antiferromagnetic, with no net moment. Spins are parallel out to 2.67 Å, and opposed in 1/4 of the Mn–Mn pairs at 4.63 Å and in 1/5 at 5.35 Å. The spins form (110) layers 4.6 Å apart, two up and two down. The moments within atomic spheres, whose radii are about 0.4 of each atom's shortest bond and so grow with it, are Mn ±2.36; Sn ±0.06 and 0.00 μB.", "This is the lowest state found from 16 collinear starts. On the structure relaxed from parallel spins, rougher runs with fewer k-points give the states these energies in meV per Mn, by the share of Mn–Mn pairs that are opposed: this order (none at 2.67 Å and 1/4 at 4.62 Å), −2.9; parallel, 0; none at 2.67 Å and half at 4.62 Å, +5.9; half at 2.67 Å and all at 4.62 Å, +39; all at 2.67 Å and all at 4.62 Å, +140. With each relaxed and with the full k-points, this state lies 4.7 meV per Mn below parallel spins. The list leaves out further states, from +81 up.", "This order shifts atoms by up to 0.02 Å, which is averaged out in the structure above.", "Band gap (PBE+D3): none, so it is a metal. The density of states at the Fermi level, averaged over about 0.1 eV, is 0.56 per eV per atom."]}, "run_times": {"this_calculation": ["PBE+D3 single point, 19 runs: from 4 s (6 atoms, 7×7×7 k-mesh, light settings) to 17 s (24 atoms, 72 k-points, spin-polarised, light settings) on 4 vCPUs (AMD EPYC), summing to 2.8 min.", "PBE+D3 single point, 6 runs (spin-polarised): from 5 s (12 atoms, 128 k-points, light settings) to 25 s (24 atoms, 96 k-points, light settings) on 16 vCPUs, summing to 80 s.", "PBE+D3 relaxation (6 atoms, 7×7×7 k-mesh, spin-polarised, 4 steps): 18 s on 4 vCPUs (AMD EPYC).", "PBE+D3 relaxation, 5 runs (spin-polarised): from 7 s (12 atoms, 180 k-points, 6 steps) to 38 s (12 atoms, 384 k-points, 3 steps) on 16 vCPUs, summing to 81 s.", "PBE+D3 single point with band energies (24 atoms, 192 k-points, bands at 102 k-points, spin-polarised): 81 s on 16 vCPUs (Intel Xeon).", "s-dftd3, D3 dispersion energies at several volumes (6 atoms): 1 s on 4 vCPUs (AMD EPYC).", "Together these used 77 vCPU-minutes."]}}